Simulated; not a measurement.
{"title": "A matched pair for the selective deposition of HfO₂: HfI₄, with butanal as the inhibitor, on Ru(0001) and on SiO₂", "precursor": "HfI₄ [hafnium tetraiodide]", "inhibitor": "butanal", "co-reactant": "H₂O [water]", "series": ["Selective deposition: each precursor, after butanal, on two surfaces. The first is bare Ru(0001), and the second is amorphous SiO₂ with 4.1 OH per nm²"], "method": "Plane-wave PAW DFT, on periodic slabs. Learned potentials quenched any glass and proposed the poses and paths, and r²SCAN+rVV10 refined the lowest, so it gives the structures, bond lengths and charges. The other functionals' energies are single points on those structures, with hybrids only where the slab has a gap. A lower pose or path may exist, and only a few sorts of first reaction were searched. On a layer those were up to three sorts at what is left of the surface, and one attack on the inhibitor.", "known_errors": "Such calculations failed our test of whether they predict a measured selectivity. A kinetic rule, which we fixed beforehand, turned their energies into a call of growth on one surface, on the other, or with no selectivity. It was right for 22 of 50 published cases (44%), where always saying “no selectivity” is right for 25. Of the 25 selective cases it got 6 and had 3 backwards, and it called 9 of the other 25 selective. Where all the functionals agreed it was right for 19 of 38. On 24 further cases it got 11, as does that same guess. This tests the slabs, the energies and that rule together, and says nothing of any one energy's accuracy. The simpler comparisons of rates that are given here weren't tested themselves, and neither they nor the methods' agreement should be read as a forecast of whether or where a film grows. Each surface is one small, ideal patch, which is taken to stay as it is. A rate is that of the most reactive site that was found, however scarce, so a face with few such sites can seem as reactive as one with many. Steps, grain boundaries, dirt, later reactions, the precursor's decomposition in the gas and the growth of nuclei are left out, so a ratio of first steps' rates isn't a film's selectivity. This method's transition states missed our check against measurements: r²SCAN+rVV10 put 18 of 19, mostly of small molecules on silicon and metals, lower against the gas than experiments do, and was off by 0.38 eV on average (76% of their mean size, or 3.7 decades in a rate at 250 °C), and rev-vdW-DF2 by 0.30 eV (59%). A second check judged r²SCAN+rVV10's mean errors by pass marks that we fixed beforehand. Its measurements are mostly of small molecules, and its desorptions mostly of weakly bound ones, near 200 K. The 55 free-energy barriers to desorption from metals were 22% off, mostly too high, which passes, but is no better than guessing one value for all (rev-vdW-DF2 was 30% off, mostly too low, and misses). Without Au and Ag r²SCAN+rVV10's error is 32%, which would miss. The 31 on bare oxides and graphite were 18% off, which passes (rev-vdW-DF2 was 29% off, and misses). The 20 prefactors of desorption were 1.5 decades off, mostly too high, which only just passes, but is no better than guessing one value for all. The 16 free-energy barriers to a first reaction on metals were 26% off, mostly too low, which misses (rev-vdW-DF2 was 26% off, mostly too low, and misses). The 14 free-energy barriers to a layer's decomposition on metals were 51% off, mostly too high, which misses, and is no better than guessing one value for all (rev-vdW-DF2 was 50% off, and misses). The worst was four times too high, in a perfect layer that left its fragments no free site, and 3 more layers gave no value. The 10 chances that a precursor reacts at a collision were 4.2 decades off, too high in 8, which misses, and is no better than guessing one value for all (rev-vdW-DF2 was 4.0 decades off, too high in 8, and misses). About half of those references are our estimates from the dose that saturates a face, whereas the calculation is for its best site. The 12 chances that H₂ or CH₄ reacts at a collision with a metal were 1.6 decades off, too high in 12, which passes (rev-vdW-DF2 was 1.0 decades off, too high in 10, and passes). The 43 full layers' densities were 27% off, which misses. On metals the outcome was right for 42 of 43 molecules that react on heating, and 18 of 27 that leave whole, which misses. Another 5 of its slowest cases hadn't ended. No rate was checked for a precursor of Mo, Ru or Hf, on a native oxide, or for any precursor on a layer. The SiO₂ slab isn't in its lowest form. The values here count from the slab as it was prepared, unless they say otherwise.", "definitions": "Energies are electronic ones, in eV, with no zero-point term. A binding energy, a top and a reaction energy count from the surface and the molecule apart, and are negative where they lie lower. A reaction's top is its highest saddle, or what stands in for one, and its products may lie higher still. Its barrier is that top above the whole molecule's bound state, as it's given. No barrier was searched between that state and the gas or a path's start, so the desorption barrier is taken as the binding's size. A reaction's values are those of the site where its path was followed, and its product may lie lower at another. A table of the fastest reaction's rates takes each method's own fastest at each temperature. But on a layer each reaction's way in from the gas was followed too, and gives the top where it's the harder step. A layer's loss counts from the intact layer, with any co-reactant apart. It's that of one of the better-held molecules, so a weaker one may go sooner, and the last ones later. A method that has no value for it is given r²SCAN+rVV10's in the fates. Those and the uptakes are a freshly dosed layer's, before any co-reactant. A star marks what is bound to the surface, and ·H a molecule or ligand that has taken up a hydrogen.", "rates": {"about": "Rates are by transition-state theory, from each named method's energies on r²SCAN+rVV10's structures, with a value for each temperature. The spread is the range of the methods' logarithms. rev-vdW-DF2 and optB88-vdW are close kin, so their agreement shows little. Gases are ideal, with their translation, rigid rotation, symmetry number and spin. Calculated vibrations are r²SCAN+rVV10's harmonic ones, of the whole molecule and of the surface's light atoms that it engages. A small imaginary one counts as real, and any under 50 cm⁻¹ is raised to that. Vibrations from the clean face are r²SCAN+rVV10's harmonic ones for the same sort of state without the inhibitor, so they leave out any entropy that crowding takes. Estimated vibrations come from a rule of ours, which turns a gas's rigid motions into soft vibrations and is fitted to calculated ones, so their prefactors are only typical ones. On 919 calculated states, most of them outside that fit, it misses the free energy's thermal part by 12% on average (about 13-fold in a rate at 280 °C), and by far more with bulky ligands, so it's shifted to match a like calculated state where there is one. Every site is taken to cover 0.2 nm², to match the calculated one, to ignore its neighbours and to trap each molecule that strikes it while it's empty. Desorption follows from that by detailed balance. “At once” marks a constant over kT/h, about 10¹³ s⁻¹, where this theory fails and no spread is given. A reaction's rate is how fast an unreacted site is converted for good, if that were its only reaction. A product can fall back until its by-product leaves, or until a further step uses it up, which is assumed to take a second. Only the time that a site spends unreacted is counted, unless a reaction's note says otherwise, so a rate can exceed that step's. A layer's group that leaves as a molecule counts as lost only once it's in the gas. An H atom that splits off an arriving molecule on a metal is assumed not to return. The rate includes the wait for a molecule, so it can't exceed the collisions, and methods that all reach that limit may still differ on the barrier. Tunnelling, other conformers and a weakly bound molecule's free gliding are left out, so the spread isn't the whole error. These are single steps on an ideal face, and not rates of growth.", "celsius": [150, 250, 350], "pressures_Pa": {"precursor": 10, "inhibitor": 100, "co-reactant": 100}}, "surfaces": {"Ru(0001)": {"is": "bare Ru(0001)", "work_function_eV": {"r²SCAN+rVV10": 5.15}}, "SiO₂": {"is": "amorphous SiO₂ with 4.1 OH per nm²", "note": "This is one patch of 1.5 nm² of one glass, whose sites differ from each other and from other patches'. It has strained small rings, and hollows about 5 Å deep.", "its_form_here": "These are the values of another form of the surface, 0.02 eV below the prepared one in r²SCAN+rVV10, to which it relaxed once a molecule was taken off.", "slab's_band_edges_from_the_vacuum_eV": {"r²SCAN+rVV10": {"highest_filled": -7.92, "lowest_empty": -1.74}, "HSE06-D3(BJ)": {"highest_filled": -8.86, "lowest_empty": -1.55}}}}, "precursor_on_the_clean_surfaces": {"Ru(0001)": {"cell": "1.01 nm², 64 atoms before the gas, 3×3 k-points and 510 eV", "whole_molecule": {"held_by": "4 bonds between its Hf and the face's Ru and 10 bonds between its I and the face's Ru", "shortest_distances_Å": {"its Hf to the face's Ru": 2.44, "its I to the face's Ru": 2.74}, "its_most_stretched_bond": "Hf–I, by 19%", "bader_charge_of_the_bound_molecule_e": 0.06, "binding_energy_eV": {"r²SCAN+rVV10": -5.67, "rev-vdW-DF2": -5.01, "optB88-vdW": -4.68, "spread": "0.99 eV (17%)"}, "vibrations": "calculated", "desorption": {"log10_prefactor_per_second_at_250_C": 17.5, "log10_rate_constant_per_second": {"r²SCAN+rVV10": [-48.7, -36.0, -27.4], "rev-vdW-DF2": [-40.9, -29.7, -22.1], "optB88-vdW": [-36.9, -26.5, -19.4], "spread": [11.8, 9.5, 8.0]}}}, "fastest_reaction_by_r²SCAN+rVV10_at_250_C": {"equation": "HfI₄ → HfI₃* + I*", "doubts": ["Some of these results are doubtful; see the notes after them."], "sort": "scission of its Hf–I bond", "lengths_at_its_top_Å": {"Hf–I, parting": 3.47}, "bader_charge_of_the_gas's_atoms_at_its_end_e": 0.1, "reaction_energy_eV": {"r²SCAN+rVV10": -5.75, "rev-vdW-DF2": -5.07, "optB88-vdW": -4.72, "spread": "1.03 eV (18%)"}, "vibrations": "calculated", "log10_prefactor_per_second_at_250_C": 12.1, "notes_on_the_results": {"doubts": ["By r²SCAN+rVV10 at 250 °C its product mostly falls back, so its rate rests on the assumed further step, and would be higher if that is quicker, as when its parts move apart on the metal or one of them desorbs.", "Its reaction energy is that of a lower form of the product, to which no way was calculated."]}}}, "SiO₂": {"whole_molecule": {"held_by": "2 bonds between its Hf and the face's O and 1 hydrogen bond between its I and the face's H", "shortest_distances_Å": {"its Hf to the face's O": 2.27, "its I to the face's H": 2.64}, "its_most_stretched_bond": "Hf–I, by 6%", "bader_charge_of_the_bound_molecule_e": -0.02, "binding_energy_eV": {"r²SCAN+rVV10": -1.35, "rev-vdW-DF2": -1.09, "optB88-vdW": -1.35, "HSE06-D3(BJ)": -1.64, "ωB97M-V": -1.52, "spread": "0.55 eV (41%)"}, "vibrations": "calculated", "desorption": {"log10_prefactor_per_second_at_250_C": 18.6, "log10_rate_constant_per_second": {"r²SCAN+rVV10": [3.4, 6.3, 8.3], "rev-vdW-DF2": [6.5, 8.8, 10.4], "optB88-vdW": [3.4, 6.3, 8.3], "HSE06-D3(BJ)": [0.0, 3.5, 5.9], "ωB97M-V": [1.4, 4.7, 6.9], "spread": [6.5, 5.3, 4.5]}}}, "fastest_reaction_by_r²SCAN+rVV10_at_250_C": {"equation": "O–H* + HfI₄ → O–HfI₃* + HI", "sort": "exchange of its I with the face's O–H", "lengths_at_its_top_Å": {"O–H, parting": 1.35, "H–I, forming": 1.8, "Hf–O, forming": 2.02}, "reaction_energy_with_the_by_product_in_the_gas_eV": {"r²SCAN+rVV10": -0.58, "rev-vdW-DF2": -0.41, "optB88-vdW": -0.64, "HSE06-D3(BJ)": -0.67, "ωB97M-V": -0.8, "spread": "0.39 eV (67%)"}, "the_same_with_the_product_settled_to_a_lower_form_which_the_rates_do_not_use_eV": {"r²SCAN+rVV10": -0.7, "rev-vdW-DF2": -0.58, "optB88-vdW": -0.75, "HSE06-D3(BJ)": -0.79, "ωB97M-V": -0.87, "spread": "0.29 eV (41%)"}, "desorption_barrier_of_the_by_product_eV": {"r²SCAN+rVV10": 0.32, "rev-vdW-DF2": 0.29, "optB88-vdW": 0.37, "HSE06-D3(BJ)": 0.41, "ωB97M-V": 0.3, "spread": "0.12 eV (38%)"}, "vibrations": "calculated", "log10_prefactor_per_second_at_250_C": 13.8}}}, "inhibitor_on_the_clean_surfaces": {"Ru(0001)": {"cell": "1.01 nm², 64 atoms before the gas, 3×3 k-points and 540 eV", "whole_molecule": {"held_by": "2 bonds between its C and the face's Ru, 2 bonds between its O and the face's Ru and 1 bond between its H and the face's Ru", "shortest_distances_Å": {"its C to the face's Ru": 2.16, "its O to the face's Ru": 2.12, "its H to the face's Ru": 1.82}, "its_most_stretched_bond": "C–O, by 12%", "bader_charge_of_the_bound_molecule_e": -0.56, "binding_energy_eV": {"r²SCAN+rVV10": -1.67, "rev-vdW-DF2": -1.35, "optB88-vdW": -1.28, "spread": "0.39 eV (23%)"}, "vibrations": "calculated", "desorption": {"log10_prefactor_per_second_at_250_C": 18.3, "log10_rate_constant_per_second": {"r²SCAN+rVV10": [-1.5, 2.3, 4.8], "rev-vdW-DF2": [2.2, 5.3, 7.4], "optB88-vdW": [3.1, 6.0, 8.0], "spread": [4.6, 3.7, 3.2]}}}, "fastest_reaction_by_r²SCAN+rVV10_at_250_C": {"equation": "butanal → C₄H₇O* + H*, by C–H scission", "doubts": ["Some of these results are doubtful; see the notes after them."], "sort": "scission of one of its C–H bonds", "lengths_at_its_top_Å": {"C–H, parting": 1.49}, "bader_charge_of_the_gas's_atoms_at_its_end_e": -0.89, "vibrations": "calculated", "log10_prefactor_per_second_at_250_C": 13.0, "notes_on_the_results": {"doubts": ["Its reaction energy is that of a lower form of the product, to which no way was calculated."]}}}, "SiO₂": {"whole_molecule": {"held_by": "2 hydrogen bonds between its O and the face's H", "shortest_distances_Å": {"its O to the face's H": 1.8}, "bader_charge_of_the_bound_molecule_e": 0.05, "binding_energy_eV": {"r²SCAN+rVV10": -1.19, "rev-vdW-DF2": -1.14, "optB88-vdW": -1.36, "HSE06-D3(BJ)": -1.23, "ωB97M-V": -1.19, "spread": "0.22 eV (18%)"}, "vibrations": "calculated", "desorption": {"log10_prefactor_per_second_at_250_C": 18.0, "log10_rate_constant_per_second": {"r²SCAN+rVV10": [5.1, 7.6, 9.2], "rev-vdW-DF2": [5.7, 8.1, 9.6], "optB88-vdW": [3.0, 5.9, 7.8], "HSE06-D3(BJ)": [4.6, 7.2, 8.9], "ωB97M-V": [5.1, 7.6, 9.2], "spread": [2.7, 2.2, 1.8]}}}, "fastest_reaction_by_r²SCAN+rVV10_at_250_C": {"equation": "O–H* + butanal → O–(butanal·H)*", "doubts": ["Some of these results are doubtful; see the notes after them."], "sort": "addition of the face's O–H across its C=O bond", "lengths_at_its_top_Å": {"O–H, parting": 1.63, "H–O, forming": 1.02, "C–O, forming": 2.07}, "bader_charge_of_the_gas's_atoms_at_its_end_e": -0.03, "vibrations": "calculated", "log10_prefactor_per_second_at_250_C": 12.4, "notes_on_the_results": {"doubts": ["By r²SCAN+rVV10 at 250 °C its product mostly falls back, so its rate rests on the assumed further step, and would be higher if that is quicker."]}}, "other_reactions": [{"equation": "butanal → C₄H₈O*, with new covalent bonds"}]}}, "inhibitor_layers": {"Ru(0001)": {"form": "a layer of C₄H₇O from butanal, held by C–Ru and O–Ru bonds (butanal → C₄H₇O* + ½ H₂)", "molecules_in_the_cell": 6, "molecules_per_nm2": 3.8, "height_Å": 4.8, "bonds_to_the_face": {"C–Ru": {"for_each_molecule": 3.0, "mean_Å": 2.32}, "O–Ru": {"for_each_molecule": 1.5, "mean_Å": 2.18}}, "share_of_the_face_hidden_from_above": 0.96, "widest_opening_from_above_Å": 0.7, "widest_opening_with_one_missing_Å": 2.8, "energy_of_adding_the_first_eV": {"r²SCAN+rVV10": -1.62, "rev-vdW-DF2": -1.35, "optB88-vdW": -1.27, "spread": "0.35 eV (22%)"}, "loss_by_H₂O": {"equation": "C₄H₇O* + H₂O → butanal + OH*", "doubts": ["Some of these results are doubtful; see the notes after them."], "reaction_energy_with_the_by_product_in_the_gas_eV": {"rev-vdW-DF2": 0.55, "optB88-vdW": 0.58}, "vibrations": "calculated", "log10_rate_per_molecule_per_second": {"optB88-vdW": [-0.5]}, "notes_on_the_results": {"doubts": ["This is of H₂O's binding. The face has rearranged under the bound molecule, in that 1 of its Ru–O bonds parted. The binding includes that, and no barrier to it was searched for.", "The layer is crowded, in that its weakest molecule gains 0.3 eV less than a lone one in r²SCAN+rVV10. Any one molecule's loss can relieve that, so a fast loss may only thin the layer."]}}}, "SiO₂": {"no_layer": "No layer was built, since by r²SCAN+rVV10 the whole molecule leaves within a second even at 100 °C, and no reaction that was found would leave a lasting product within an hour at 1 kPa and up to 400 °C."}}, "precursor_on_a_full_layer": {"Ru(0001)": {"cell": "1.57 nm², with 172 atoms in the slab and its layer, 2×2 k-points and a cutoff of 540 eV", "whole_molecule": {"held_by": "no bond or hydrogen bond, going by distances", "shortest_distances_Å": {"its I to an inhibitor's O": 3.46}, "height_of_its_Hf_above_the_undisturbed_layer's_highest_heavy_atom_Å": 2.5, "bader_charge_of_the_bound_molecule_e": 0.04, "binding_energy_eV": {"r²SCAN+rVV10": -0.63, "rev-vdW-DF2": -0.54, "optB88-vdW": -0.75, "spread": "0.21 eV (33%)"}, "vibrations": "estimated", "desorption": {"log10_prefactor_per_second_at_250_C": 17.8, "log10_rate_constant_per_second": {"r²SCAN+rVV10": [11.6, 12.8, "at once"], "rev-vdW-DF2": [12.7, "at once", "at once"], "optB88-vdW": [10.2, 11.7, 12.6], "spread": [2.5, null, null]}}}, "notes_on_the_results": {"doubts": ["The whole precursor binds more strongly once it has entered between the inhibitors, which is listed as a reaction."]}}}, "precursor_on_a_layer_with_one_molecule_missing": {"Ru(0001)": {"cell": "1.57 nm², with 160 atoms in the slab and its layer, 2×2 k-points and a cutoff of 540 eV", "not_searched": ["No further reaction was searched, since in the learned potential the precursor reacts freely with the face itself."], "whole_molecule": {"held_by": "bonding of its Hf to an inhibitor's O and bonding of its I to the face's Ru", "shortest_distances_Å": {"its I to the face's Ru": 2.67, "its Hf to an inhibitor's O": 1.98}, "height_of_its_Hf_above_the_undisturbed_layer's_highest_heavy_atom_Å": -0.3, "bader_charge_of_the_bound_molecule_e": 0.25, "binding_energy_eV": {"r²SCAN+rVV10": -2.57, "rev-vdW-DF2": -2.17, "optB88-vdW": -2.3, "spread": "0.40 eV (16%)"}, "vibrations": "estimated", "desorption": {"log10_prefactor_per_second_at_250_C": 18.5, "log10_rate_constant_per_second": {"r²SCAN+rVV10": [-11.4, -5.6, -1.8], "rev-vdW-DF2": [-6.5, -1.7, 1.5], "optB88-vdW": [-8.1, -3.0, 0.5], "spread": [4.9, 3.9, 3.3]}}}}}, "comparison": {"about": "These are calculated steps on ideal slabs, and no forecast of whether or where a film grows, even where the methods agree. A rule that we built on such steps called 22 of 50 published cases of selective deposition rightly (44%), where always saying “no selectivity” gets 25. What follows comes from the same states as the rates above. The precursor's uptake is how often an empty site gains it for at least a second. Where the bound molecule stays that long, every collision is assumed to count, less any that a calculated saddle before that state turns back. Otherwise it's the collisions times the chance of its likeliest reaction that leaves its central atom there. It has a range where a product can fall back or carry that atom off, or where the whole molecule, if it ignored its neighbours, would fill most sites but leaves within a second, as the further step that uses that state up takes a second or no time. Where r²SCAN+rVV10 has a by-product leave within that second, its calculated exit is the further step, and gives no range. By our own criterion the inhibitor stays where a lone molecule takes the layer's form within 100 s at 100 Pa, and then can't return to the gas within a second. A form that loses an H to a metal, or an acidic one to a bare metallic nitride's N or a metal's adsorbed O (whose hop to the metal is assumed), stays instead unless it's over 0.2 eV uphill in free energy, with that H adsorbed or gone as H₂ at 0.1 Pa, and always where we lack the H's energy. The layer is then taken to be complete, unless heat removes one of its molecules, or takes one over the top of a scission on a metal (other than a β hydrogen's), within a second, which may only thin it, and the precursor then has no rate. Nor has it where a form that wouldn't last crosses such a top, or loses one of two fragments other than H, sooner than it returns to the gas. Otherwise, where no form stays the surface is taken to be clean, though a few molecules may still break there, and where only another form does, whose layer wasn't calculated, the precursor has no rate. A layer is full by our own cut-off on what a further molecule gains, and a missing molecule's site is as it was before the inhibitor came. Further bonds, cross-links and reactions of a molecule's leftover ligands are left out, and only a few sorts of loss were searched. A form that has given off a by-product is assumed not to return, though on a hydroxylated oxide it might, by taking a neighbouring OH's proton.", "the_inhibitor's_fate": {"Ru(0001)": {"note": "These leave out its decomposition, which has no calculated rate.", "r²SCAN+rVV10": ["stays unless it decomposes", "stays unless it decomposes", "stays unless it decomposes"], "rev-vdW-DF2": ["stays unless it decomposes", "stays unless it decomposes", "stays unless it decomposes"], "optB88-vdW": ["stays unless it decomposes", "stays unless it decomposes", "stays unless it decomposes"]}, "SiO₂": {"r²SCAN+rVV10": ["reacts too slowly to stay", "reacts too slowly to stay", "reacts too slowly to stay"], "rev-vdW-DF2": ["reacts too slowly to stay", "reacts too slowly to stay", "reacts too slowly to stay"], "optB88-vdW": ["reacts too slowly to stay", "reacts too slowly to stay", "reacts too slowly to stay"], "HSE06-D3(BJ)": ["reacts too slowly to stay", "reacts too slowly to stay", "reacts too slowly to stay"], "ωB97M-V": ["reacts too slowly to stay", "reacts too slowly to stay", "reacts too slowly to stay"]}}, "log10_of_the_precursor's_uptake_on_Ru(0001)_over_that_on_SiO₂": {"without the inhibitor": {"r²SCAN+rVV10": [0.0, 0.0, 0.0], "rev-vdW-DF2": [0.0, 0.0, 0.2], "optB88-vdW": [0.0, 0.0, 0.0], "spread": [0.0, 0.0, 0.2]}}, "at_250_C": {"without the inhibitor": "By r²SCAN+rVV10, on Ru(0001) the precursor binds by 5.7 eV and stays, and is assumed to be taken up at every collision, which is an upper limit, as any barrier on its way in is left out. On SiO₂ the precursor is taken up by reacting (O–H* + HfI₄ → O–HfI₃* + HI), at about 10^4 s⁻¹. Its calculated uptake is within tenfold on the two by all 3 methods. It's over 1 s⁻¹ on both by all 3 methods."}}}